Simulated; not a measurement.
{"formula": "HfMnRh2", "space_group": "Fm-3m", "property": "magnetic moments under pressure", "method": {"name": "r²SCAN, from cells of slightly less and more volume with the shape and atoms relaxed, at 0 K", "program": "dft", "known_error": "In our tests of r²SCAN on three strongly magnetic metals, the net moment's fall with pressure was within 12% of the measured one in two of them, but three times too small in YFe₂, and in 29 crystals whose d ln m/d ln V was 1 or more, another meta-GGA found no magnetic order in half, and typically differed by a factor of two in the rest."}, "notes": ["The values leave out spin–orbit coupling.", "The remaining notes are on the crystal's structure and ground state.", "r²SCAN can give a metal moments that are too large, or that the real one lacks, and can choose the wrong order."], "values": {"log_moment_slope_with_log_volume": 0.33, "hydrostatic_bulk_modulus_GPa": 187}, "structure": {"cell": {"a": 6.301}, "sites": [["Hf", "4a", 0, 0, 0], ["Mn", "4b", 0.5, 0.5, 0.5], ["Rh", "8c", 0.25, 0.25, 0.25]], "relaxed_in": "r²SCAN", "starting_structure": "a calculated one from the Open Quantum Materials Database"}, "ground_state": {"method": "r²SCAN", "program": "dft", "energy_above_hull_meV_per_atom": 0, "magnetic_order": "ferromagnetic"}, "notes_on_the_results": {"notes": ["With 2% less and more volume (steps of 0.02 in ln V), and the shape and atoms relaxed, in the same magnetic order, the pressure changes by +3.91 and −3.58 GPa, which is a bulk modulus of 187 GPa.", "The integral of the spin density's size, which is 1.31 μB per atom, changes by −0.65% when squeezed and by +0.69% when stretched, so d ln m/d ln V is 0.33. The net moment changes by −0.013 and +0.013 μB per formula unit.", "The remaining notes are on the crystal's structure and ground state.", "Spin–orbit coupling takes the ground state's density of states at the Fermi level from 0.26 to 0.19 per eV per atom."]}, "run_times": {"this_property": ["r²SCAN relaxation in a fixed cell, 3 runs (4 atoms, 15×15×15 k-mesh, spin-polarised, 1 step): 9 to 11 s each on 16 vCPUs (Intel Xeon), summing to 30 s."]}}